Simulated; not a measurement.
{"formula": "Ag3Ni2O4", "space_group": "P6_3/mmc", "property": "plasma frequency and Fermi velocity", "method": {"name": "r²SCAN", "program": "The DFT code and BoltzTraP2 26.3.1", "known_error": "In our tests on 28 metals, its plasma frequencies missed the measured ones by 13% in the median and were mostly too high, most of all in the magnets Fe and FeSn, at 1.7 and 2.6 times the measured."}, "notes": ["BoltzTraP2 interpolated the bands from 1408 irreducible k-points. The sums over the Fermi surface are at 300 K, without spin–orbit coupling. The plasma frequency is Drude's, unscreened. All electrons are taken to have one mean free path λ, which isn't calculated. Correlations that make electrons heavier are left out.", "These are the figures of the magnetic order that is given, and can change much with that order.", "The remaining notes are on the crystal's structure and ground state.", "Without a U, r²SCAN can turn an insulating oxide or halide with moments into a metal.", "r²SCAN can give a metal moments that are too large, or that the real one lacks, and can choose the wrong order."], "caution": "The crystal's structure or ground state is in some doubt; see the notes after the results.", "structure": {"cell": {"a": 2.914, "c": 28.408}, "sites": [["Ag", "2c", "1/3", "2/3", 0.25], ["Ag", "4f", "1/3", "2/3", 0.0402], ["Ni", "4f", "1/3", "2/3", 0.6424], ["O", "4e", 0, 0, 0.1066], ["O", "4f", "1/3", "2/3", 0.1767]], "relaxed_in": "r²SCAN", "starting_structure": "a measured one from the Crystallography Open Database"}, "values": {"plasma_frequency_eV": 2.95, "rms_fermi_velocity_1e5_m_per_s": 2.96, "resistivity_times_mean_free_path_1e-16_ohm_m2": 21.0, "lowest_plasma_frequency_eV": 1.09, "highest_plasma_frequency_eV": 3.53, "resistivity_times_mean_free_path_along_best_axis_1e-16_ohm_m2": 15.0, "resistivity_times_mean_free_path_along_worst_axis_1e-16_ohm_m2": 98.6, "spin_polarisation_of_current_percent": 19}, "ground_state": {"method": "r²SCAN", "program": "dft", "energy_above_hull_meV_per_atom": 23, "magnetic_order": "ferromagnetic", "kind_of_order_is_decided_in_this_method": false}, "notes_on_the_results": {"notes": ["The plasma frequency is 3.53 eV in the ab plane and 1.09 along c, with a root mean square of 2.95.", "The resistivity times λ is 15.0 × 10⁻¹⁶ Ω m² in the ab plane and 98.6 along c, with a harmonic mean of 21.0.", "The mean plasma frequency is 2.27 eV for the majority spin and 1.88 eV for the minority spin, which add in squares. In these sums the two spins have 0.42 and 0.02 states per eV and atom, with root-mean-square velocities of 2.34 and 8.48 × 10⁵ m/s. With one relaxation time, the current's spin polarisation is 19%, in favour of the majority spin.", "The remaining notes are on the crystal's structure and ground state.", "The magnetic order is undecided, since the lowest states are too close to rank with confidence."]}, "run_times": {"this_property": ["r²SCAN single point with band energies, 14 runs (18 atoms, 578 k-points, spin-polarised): from 30 s (bands at 60 k-points) to 69 s (bands at 320 k-points) on 16 vCPUs (AMD EPYC), summing to 11 min.", "BoltzTraP2, band interpolation and Boltzmann transport, 5 runs (18 atoms, 12 bands): from 6 s (288 irreducible k-points) to 36 s (1,408 irreducible k-points) on 4 vCPUs (AMD EPYC), summing to 66 s.", "Together these used 2.9 vCPU-hours."]}}